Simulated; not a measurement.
{"formula": "Sr3AlSn2", "space_group": "Pnma", "property": "relaxed structure and formation energy", "method": {"name": "r²SCAN", "program": "dft", "known_error": "On alloys and other crystals with few anions or none in our tests, it missed measured formation enthalpies by 0.05 eV per atom and volumes by 1.5% on average. Its competing phases and elements may have used any of our builds. Put on one zero, their energies agreed within 0.13 meV per atom in nine of ten, but about one magnetic run in fifty ended in another state."}, "notes": ["A learned potential took the relaxation's first steps, and DFT finished it. No distortion of lower symmetry was looked for, except any that an order of spins or orbitals brings, so the crystal may be unstable against one.", "The values with spin–orbit coupling rest on a further run, with no atom moved and the spins started along c. All the others leave it out.", "The hull is built from a list of measured and predicted phases of these elements, in the same method. Most of those were relaxed by a learned potential and then loosely by DFT, which in a few left the potential's cell as it was.", "A label such as Sr1 counts that element's sites, in the structure's order.", "The formation energy is relative to fcc Sr (ferromagnetic in r²SCAN, unlike the real metal; the moments lower that metal by about 8 meV per Sr atom), fcc Al and grey Sn.", "Our list of phases has no other structure of this formula, so none was compared.", "r²SCAN puts grey tin, the reference for Sn, about 0.1 eV per atom too far below white tin, the metal (against the real difference in Mehl et al., arXiv:2010.07168). So a metal's formation energy can be about 0.1 eV too high for each Sn atom, as our fit to measured intermetallics also finds, with a wide scatter. That changes its energy above the hull only where elemental Sn is a competing phase."], "caution": "Some of these results are doubtful; see the notes after them.", "structure": {"cell": {"a": 13.07, "b": 4.701, "c": 13.483}, "sites": [["Sr", "4c", 0.0668, 0.25, 0.1167], ["Sr", "4c", 0.1987, 0.25, 0.8006], ["Sr", "4c", 0.3752, 0.25, 0.0554], ["Al", "4c", 0.1387, 0.25, 0.3589], ["Sn", "4c", 0.3044, 0.25, 0.4855], ["Sn", "4c", 0.4693, 0.25, 0.8167]], "relaxed_in": "r²SCAN", "before_relaxation": {"source": "a calculated one from the Alexandria database", "space_group": "Pnma", "cell": {"a": 13.182, "b": 4.654, "c": 13.551}, "sites": [["Sr", "4c", 0.0653, 0.25, 0.1182], ["Sr", "4c", 0.2006, 0.25, 0.795], ["Sr", "4c", 0.3781, 0.25, 0.0544], ["Al", "4c", 0.1396, 0.25, 0.3562], ["Sn", "4c", 0.304, 0.25, 0.4861], ["Sn", "4c", 0.4709, 0.25, 0.8169]]}}, "values": {"formation_energy_eV_per_atom": -0.63, "energy_above_hull_meV_per_atom": 51, "cohesive_energy_eV_per_atom": 3.21, "band_gap_eV": 0.0, "states_at_fermi_level_per_eV_per_atom": 0.19, "unenhanced_sommerfeld_coefficient_mJ_per_K2_per_mol_of_atoms": 0.45, "density_g_per_cm3": 4.23, "volume_Å3_per_atom": 34.52, "magnetic_order": "antiferromagnetic", "kind_of_order_is_decided_in_this_method": true, "net_moment_μB_per_formula_unit": 0.0, "formation_energy_with_spin_orbit_eV_per_atom": -0.632, "band_gap_with_spin_orbit_eV": 0.0, "states_at_fermi_level_with_spin_orbit_per_eV_per_atom": 0.18, "dimensions_of_bonding": 3, "is_polar": false, "nearest_neighbours_Å": {"Al–Sn": 2.76, "Sr–Al": 3.27, "Sr–Sn": 3.39}, "neighbours": {"Sr1": "5 Sn (2 at 3.39, 2 at 3.61 and 1 at 3.70 Å), 1 Al at 3.40 Å and 5 Sr (1 at 4.11, 2 at 4.30 and 2 at 4.34 Å)", "Sr2": "2 Al at 3.27 Å, 4 Sn (1 at 3.39, 2 at 3.43 and 1 at 3.54 Å) and 5 Sr (1 at 4.14, 2 at 4.17 and 2 at 4.34 Å)", "Sr3": "5 Sn (3 at 3.45 and 2 at 3.55 Å), 3 Al (2 at 3.55 and 1 at 3.63 Å) and 6 Sr at 4.11 to 4.29 Å", "Al": "3 Sn (1 at 2.76 and 2 at 2.80 Å) and 6 Sr at 3.27 to 3.63 Å", "Sn1": "1 Al at 2.76 Å and 7 Sr at 3.39 to 3.70 Å", "Sn2": "2 Al at 2.80 Å (114° apart) and 7 Sr at 3.39 to 3.61 Å"}, "lowest_mixture_of_other_formulas": [{"formula": "Sr3Al2Sn2", "space_group": "Immm", "share_of_atoms": 0.583, "formation_energy_eV_per_atom": -0.617, "structure_is_from": "the Materials Project"}, {"formula": "Sr2Sn", "space_group": "Pnma", "share_of_atoms": 0.25, "formation_energy_eV_per_atom": -0.753, "structure_is_from": "the Materials Project"}, {"formula": "SrSn", "space_group": "Cmcm", "share_of_atoms": 0.167, "formation_energy_eV_per_atom": -0.795, "structure_is_from": "the Materials Project"}], "energy_above_that_mixture_meV_per_atom": 51}, "notes_on_the_results": {"notes": ["The states at the Fermi level are averaged over about 0.1 eV. Its bands overlap so little that this average may be what gives it most of them, so they and the Sommerfeld coefficient are only rough.", "Only some starts reach its moments, and DFT often gives such a metal moments that the real one lacks, so this one's may not be real.", "It has no gap, as the valence and conduction bands overlap, by at least 0.10 eV.", "With spin–orbit coupling it has no gap, as the valence and conduction bands overlap by at least 0.07 eV. Without it there is none, as they overlap by at least 0.10 eV. The two overlaps come from different k-points, so a change in them needn't all be the coupling's."]}, "run_times": {"relaxation_and_ground_state": ["The learned potential PET-MAD, first guess at the structure, which DFT may not use (24 atoms): 11 s on 4 vCPUs (AMD EPYC).", "r²SCAN single point, 2 runs (24 atoms): 42 s (40 k-points, light settings) and 79 s (12 k-points, spin-polarised) on 4 vCPUs (Intel Xeon).", "r²SCAN single point, 17 runs: from 13 s (24 atoms, 40 k-points, spin-polarised, light settings) to 95 s (24 atoms, 144 k-points, spin-polarised) on 16 vCPUs, summing to 9.1 min.", "r²SCAN relaxation, 3 runs: from 16 s (24 atoms, 48 k-points, 5 steps) to 3.1 min (48 atoms, 72 k-points, spin-polarised, 5 steps) on 16 vCPUs, summing to 4.9 min.", "r²SCAN single point with band energies, 3 runs (48 atoms, 72 k-points, spin-polarised): from 2.3 min (bands at 36 k-points) to 3.5 min (bands at 72 k-points) on 16 vCPUs (AMD EPYC), summing to 8.2 min.", "r²SCAN single point with density of states (48 atoms, 12 k-points, 96-point k-mesh for the density of states, spin-polarised): 1.8 min on 16 vCPUs (Intel Xeon).", "r²SCAN+SOC single point with density of states (48 atoms, 12 k-points, 96-point k-mesh for the density of states): 5.0 min on 16 vCPUs (AMD EPYC).", "r²SCAN+SOC single point with band energies (48 atoms, 12 k-points, bands at 13 k-points): 2.8 min on 16 vCPUs (AMD EPYC).", "Together these used 8.6 vCPU-hours."]}}